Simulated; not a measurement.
{"formula": "Li3BiMnO6", "space_group": "C2", "property": "band gap", "method": {"name": "HSE06, without phonons or spin–orbit coupling, but for the values that name the coupling", "program": "dft", "known_error": "In our tests on 44 magnetic insulators of 3d metals, HSE06 missed the measured gap, mostly an edge of absorption, by 0.7 eV on average, and was usually too wide."}, "notes": ["Whether the gap is direct is judged in the zone of the magnetic cell, which is twice as large as the crystal's primitive cell and folds its bands.", "Excitations within a partly filled d shell can absorb light far below this gap.", "That is with the moments along c, and is only an estimate, since a magnet's band edges may be other states in the two methods.", "The remaining notes are on the crystal's structure and ground state.", "r²SCAN+U can choose the wrong magnetic order, or give one to a crystal that really has none."], "structure": {"cell": {"a": 5.262, "b": 9.041, "c": 5.292, "beta": 111.98}, "sites": [["Li", "2a", 0, 0, 0], ["Li", "2a", 0, 0.3857, 0], ["Li", "2b", 0, 0.8489, 0.5], ["Bi", "2b", 0, 0.1857, 0.5], ["Mn", "2b", 0, 0.5206, 0.5], ["O", "4c", 0.2142, 0.3699, 0.7325], ["O", "4c", 0.2308, 0.5158, 0.2909], ["O", "4c", 0.2469, 0.669, 0.7217]], "relaxed_in": "r²SCAN+U (U = 1.7 eV on Mn)", "starting_structure": "a calculated one from the Open Quantum Materials Database"}, "values": {"band_gap_eV": 3.6, "gap_type": "indirect", "least_direct_gap_eV": 3.66, "band_gap_with_spin_orbit_eV": 3.62, "sizes_of_the_largest_moments_within_atomic_spheres_μB": {"Mn": 2.65}}, "ground_state": {"method": "r²SCAN+U", "program": "dft", "energy_above_hull_meV_per_atom": 70, "band_gap_eV": 2.55, "band_gap_with_spin_orbit_eV": 2.57, "magnetic_order": "antiferromagnetic"}, "notes_on_the_results": {"notes": ["The gap with spin–orbit coupling is HSE06's, plus the 0.02 eV that the coupling adds to the gap in r²SCAN+U on this structure."]}, "run_times": {"this_property": ["HSE06 single point with band energies (22 atoms, 32 k-points, bands at 6 k-points, spin-polarised): 99 s on 16 vCPUs (Intel Xeon)."]}}